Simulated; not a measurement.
{"formula": "Ca5MgCu", "space_group": "P4/mmm", "property": "Bader charges", "method": {"name": "r²SCAN, with Bader's analysis of the density", "program": "our DFT code", "known_error": "In our tests on over 100 crystals, our DFT code's and VASP's mean charges of an element differed by 0.01 e in the median, and by about 0.3 e at most, in perchlorates, where our DFT code's match a calculation with all the electrons."}, "notes": ["Sites are numbered by element in the order of the structure's list, and are given only where an element's atoms differ by 0.05 e or more.", "A Bader charge is not an oxidation state: in a salt it's usually smaller, and in an alloy it also counts how the atoms share the space.", "Our own script averages the atoms' charges, and gives any maximum of the density on a bond between two like atoms of a non-metal or metalloid to those atoms.", "Electrons between the atoms, as in an electride, count as an atom's unless the density has a maximum there."], "structure": {"cell": {"a": 5.067, "c": 9.144}, "sites": [["Ca", "1a", 0, 0, 0], ["Ca", "4i", 0, 0.5, 0.3074], ["Mg", "1c", 0.5, 0.5, 0], ["Cu", "1b", 0, 0, 0.5]], "relaxed_in": "r²SCAN", "starting_structure": "a calculated one from the Alexandria database"}, "values": {"mean_charges_e": {"Ca": 1.09, "Mg": -2.45, "Cu": -2.99}, "charges_of_unlike_sites_e": {"Ca1": 1.05, "Ca2": 1.1}, "mean_basin_volumes_Å3": {"Ca": 21.1, "Mg": 70.2, "Cu": 59.0}}, "ground_state": {"method": "r²SCAN", "program": "our DFT code", "energy_above_hull_meV_per_atom": 91, "magnetic_order": "none"}, "run_times": {"this_property": ["Our DFT code, r²SCAN single point with Bader charges (7 atoms, 384 k-points): 10 s on 4 vCPUs (AMD EPYC)."]}}